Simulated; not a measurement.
{"formula": "Ge2As2O7", "space_group": "P-1", "property": "relaxed structure and formation energy", "method": {"name": "r²SCAN", "program": "dft", "known_error": "On oxides and halides in our tests, it missed measured formation enthalpies by 0.07 eV per atom and volumes by 1% on average. Its competing phases and elements may have used any of our builds. Put on one zero, their energies agreed within 0.13 meV per atom in nine of ten, but about one magnetic run in fifty ended in another state."}, "notes": ["DFT took every step of the relaxation. No distortion of lower symmetry was looked for, except any that an order of spins or orbitals brings, so the crystal may be unstable against one.", "The hull is built from a list of measured and predicted phases of these elements, in the same method. Most of those were relaxed by a learned potential and then loosely by DFT, which in a few left the potential's cell as it was.", "A label such as Ge1 counts that element's sites, in the structure's order.", "Our list of phases has no other structure of this formula, so none was compared.", "The gap in r²SCAN is typically 20 to 30% too narrow, by our tests."], "caution": "Some of these results are doubtful; see the notes after them.", "structure": {"cell": {"a": 7.175, "b": 7.501, "c": 13.35, "alpha": 86.63, "beta": 99.2, "gamma": 98.73}, "sites": [["Ge", "2i", 0.0636, 0.0445, 0.3675], ["Ge", "2i", 0.2546, 0.6847, 0.901], ["Ge", "2i", 0.3032, 0.5272, 0.7064], ["Ge", "2i", 0.3305, 0.8867, 0.1051], ["As", "2i", 0.0798, 0.2866, 0.8554], ["As", "2i", 0.0989, 0.6983, 0.5029], ["As", "2i", 0.1827, 0.2366, 0.1662], ["As", "2i", 0.4071, 0.1257, 0.6771], ["O", "2i", 0.0588, 0.2568, 0.4138], ["O", "2i", 0.0728, 0.812, 0.8518], ["O", "2i", 0.0814, 0.4317, 0.7408], ["O", "2i", 0.1527, 0.0924, 0.6727], ["O", "2i", 0.168, 0.4654, 0.9429], ["O", "2i", 0.1685, 0.7082, 0.1473], ["O", "2i", 0.2084, 0.0751, 0.2726], ["O", "2i", 0.1867, 0.9253, 0.4689], ["O", "2i", 0.2196, 0.0809, 0.0773], ["O", "2i", 0.2956, 0.6749, 0.5994], ["O", "2i", 0.4, 0.8088, -0.0026], ["O", "2i", 0.4041, 0.6647, 0.81], ["O", "2i", 0.4418, 0.3669, 0.6827], ["O", "2i", 0.4549, 0.0792, 0.8107]], "relaxed_in": "r²SCAN", "before_relaxation": {"source": "a calculated one from the Materials Project", "space_group": "P-1", "cell": {"a": 7.214, "b": 7.283, "c": 13.073, "alpha": 90.7, "beta": 96.1, "gamma": 94.13}, "sites": [["Ge", "2i", 0.0677, 0.0839, 0.3792], ["Ge", "2i", 0.2634, 0.6543, 0.9056], ["Ge", "2i", 0.3117, 0.5091, 0.6912], ["Ge", "2i", 0.3379, 0.8706, 0.119], ["As", "2i", 0.0751, 0.264, 0.8358], ["As", "2i", 0.16, 0.6872, 0.4731], ["As", "2i", 0.1644, 0.2658, 0.1552], ["As", "2i", 0.3983, 0.0746, 0.6616], ["O", "2i", 0.0542, 0.2687, 0.4691], ["O", "2i", 0.0864, 0.8039, 0.8674], ["O", "2i", 0.0875, 0.4288, 0.7275], ["O", "2i", 0.1439, 0.0397, 0.6714], ["O", "2i", 0.1557, 0.4372, 0.9375], ["O", "2i", 0.1781, 0.7136, 0.1749], ["O", "2i", 0.2051, 0.1616, 0.2826], ["O", "2i", 0.2215, 0.927, 0.444], ["O", "2i", 0.2295, 0.0722, 0.0806], ["O", "2i", 0.3051, 0.6854, 0.5981], ["O", "2i", 0.4099, 0.7578, 0.0101], ["O", "2i", 0.4176, 0.6223, 0.8079], ["O", "2i", 0.4248, 0.3251, 0.6409], ["O", "2i", 0.4468, 0.0899, 0.8021]]}}, "values": {"formation_energy_eV_per_atom": -1.491, "energy_above_hull_meV_per_atom": 76, "cohesive_energy_eV_per_atom": 4.53, "band_gap_eV": 4.28, "gap_is_direct": false, "least_direct_gap_eV": 4.29, "density_g_per_cm3": 3.86, "volume_Å3_per_atom": 15.92, "magnetic_order": "none", "dimensions_of_bonding": 3, "is_polar": false, "nearest_neighbours_Å": {"Ge–O": 1.74, "As–O": 1.77}, "neighbours": {"Ge1, Ge2, Ge3 and Ge4": "4 O at 1.74 to 1.77 Å [GeO₄ tetrahedron, angles 102 to 119°]", "As1, As2, As3 and As4": "3 O at 1.77 to 1.82 Å [AsO₃ trigonal pyramid]", "O1, O2, O3, O4, O5, O6, O7, O8, O9, O10, O13 and O14": "1 Ge at 1.74 to 1.77 Å and 1 As at 1.77 to 1.82 Å (Ge–O–As 118 to 146°)", "O11 and O12": "2 Ge at 1.74 to 1.77 Å (116 to 127° apart)"}, "shortest_distances_of_other_pairs_Å": {"Ge–Ge": 3.01}, "lowest_mixture_of_other_formulas": [{"formula": "GeO2", "space_group": "P4_2/mnm", "share_of_atoms": 0.545, "formation_energy_eV_per_atom": -1.818, "structure_is_from": "the Materials Project"}, {"formula": "As2O3", "space_group": "P2_1/c", "share_of_atoms": 0.455, "formation_energy_eV_per_atom": -1.265, "structure_is_from": "the Materials Project"}], "energy_above_that_mixture_meV_per_atom": 76}, "notes_on_the_results": {"notes": ["The crystal's relaxation moved far from the starting structure.", "Through its 4 O, Ge1 shares corners with 4 As. Through its 4 O, Ge2 shares corners with 2 Ge (Ge–O–Ge 116 to 127°) and 2 As. Through their 4 O, Ge3 and Ge4 each share corners with 1 Ge (Ge–O–Ge 116 to 127°) and 3 As. Through its 3 O, each As shares corners with 3 Ge.", "The formation energy is relative to diamond Ge, black As (not its usual form) and O₂ molecules.", "No moments survive from a start with parallel spins.", "The band gap is indirect, from a point near k = (−0.22, 0.33, 0.33) to a point near k = (−0.49, 0.32, 0.58). At their nearest, the two edges' k-points lie 0.25 Å⁻¹ apart. The least direct gap lies at a point near k = (−0.48, 0.33, 0.56). Here k is in the reciprocal axes of the conventional cell."]}, "run_times": {"relaxation_and_ground_state": ["The learned potential PET-MAD, first guess at the structure, which DFT may not use (44 atoms): 21 s on 4 vCPUs (Intel Xeon).", "r²SCAN single point, 4 runs (44 atoms): from 38 s (16 k-points, spin-polarised) to 81 s (60 k-points) on 4 vCPUs, summing to 3.9 min.", "r²SCAN relaxation, 4 runs (44 atoms): from 24 s (18 k-points, 2 steps) to 3.3 min (18 k-points, 10 steps) on 4 vCPUs (Intel Xeon), summing to 6.7 min.", "r²SCAN single point with band energies (44 atoms, 18 k-points, bands at 96 k-points): 42 s on 16 vCPUs (AMD EPYC).", "r²SCAN single point with band energies (44 atoms, 18 k-points, bands at 45 k-points): 73 s on 4 vCPUs (Intel Xeon 6975P-C).", "Together these used 60 vCPU-minutes."]}}